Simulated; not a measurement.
{"formula": "C", "space_group": "Fd-3m", "property": "the electronic and static permittivities, Born charges and optical vibrations at Γ", "method": {"name": "the dielectric response, starting from the crystal as relaxed in r²SCANh", "program": "our DFT code", "run_in": "r²SCANh", "as_run": ["Our DFT code calculated the response to a field and the vibrations at Γ by perturbation theory in r²SCANh, for the relaxed crystal."], "by_quantity": ["birefringence: r²SCANh, of the electrons alone, at long wavelengths; in size", "refractive index: r²SCANh, of the electrons alone, at long wavelengths"], "in_general": "Perturbation theory gives the electronic permittivity and, except in most magnets, the Born charges. Where it can't take the ground state's functional, another stands in. Harmonic vibrations give the ions' part. Against measurements, r²SCAN's electronic permittivity was typically 5% off (HSE06's 2%), at worst 31% high or 66% low, and the top frequency 3%. Across 120 crystals, r²SCAN's static permittivity was typically 4% off below 20, and 21% above. Our DFT code gives the electrons' response and force constants. A repeat uses VASP. Our own scripts take slopes where runs give only forces or Berry phases, impose symmetry and sum rules, find the modes, and apply Gonze and Lee's formulas."}, "notes": ["Our DFT code calculated the response to a field and the vibrations at Γ by perturbation theory in r²SCANh, for the relaxed crystal.", "The Born charges are zero by symmetry."], "values": {"electronic_permittivity": 5.66, "static_permittivity": 5.7, "refractive_index": 2.379, "birefringence": 0, "lowest_optical_vibration_at_Γ_in_cm⁻¹": 1351, "highest_vibration_at_Γ_without_the_longitudinal_shift_in_cm⁻¹": 1351, "highest_vibration_at_Γ_with_the_longitudinal_shift_in_cm⁻¹": 1351}, "structure": {"origin_choice": 2, "cell": {"a": 3.552}, "sites": [["C", "8a", 0.125, 0.125, 0.125]], "relaxed_in": "r²SCANh", "starting_structure": "a measured one from the Crystallography Open Database"}, "notes_on_the_results": {"notes": ["Electronic permittivity ε∞, with the ions held: 5.66. Well below the gap and above the vibrations, the mean gives a refractive index of 2.379.", "No vibration is polar, so the static permittivity is the same.", "Optical vibrations at Γ in cm⁻¹: 1351 (×3)."]}, "run_times": {"this_calculation": ["Our DFT code, r²SCANh DFPT Γ-point phonons with their ground state (2 atoms, 9×9×9 k-mesh): 4 s on 16 vCPUs (Intel Xeon).", "Our DFT code, r²SCANh single point (2 atoms, 6×6×6 k-mesh): 2 s on 16 vCPUs (Intel Xeon).", "Our DFT code, r²SCANh DFPT permittivity and Born charges with their ground state, 2 runs (2 atoms): 4 s (9×9×9 k-mesh) and 6 s (6×6×6 k-mesh) on 16 vCPUs (Intel Xeon).", "Together these used 4.3 vCPU-minutes."]}}